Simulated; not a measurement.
{"formula": "BaCO3", "space_group": "Pnma", "property": "an error bar on a formation energy", "method": {"name": "BEEF-vdW's ensemble, starting from the crystal as relaxed in r²SCAN", "program": "VASP 6.6.1", "settings": {"compare": "elements"}, "run_in": "BEEF-vdW", "as_run": ["Energies in BEEF-vdW, by VASP. Each spread is one standard deviation over its ensemble of functionals, with the structures and densities held.", "The crystal was relaxed again in BEEF-vdW, and its volume grew by 5.1%."], "by_quantity": ["formation energy: BEEF-vdW, with its ensemble's spread"], "in_general": "The crystal, its elements and competing phases are relaxed in BEEF-vdW, which has an ensemble of variants (Wellendorff et al., 2012). All variants are GGAs with the same dispersion, so their spread misses shared errors. Of our 124 nonmagnetic compounds, 65% had a measured enthalpy within one spread. BEEF-vdW's formation enthalpies averaged 0.18 eV per atom too shallow for insulators, 0.12 for carbides, nitrides and borides, and about right for intermetallics. VASP gives the energies, their parts, forces and stresses, and ASE makes the ensemble's members from the parts. Our own scripts step the structures to their minima, take differences between phases, and work out the members' spread and shares."}, "notes": ["Energies in BEEF-vdW, by VASP. Each spread is one standard deviation over its ensemble of functionals, with the structures and densities held.", "It wasn't set against any competing phase."], "structure": {"cell": {"a": 6.396, "b": 5.332, "c": 8.948}, "sites": [["Ba", "4c", 0.2458, 0.25, 0.0838], ["C", "4c", 0.0823, 0.25, 0.7441], ["O", "4c", 0.0892, 0.25, 0.6001], ["O", "8d", 0.0825, 0.0406, 0.8163]], "relaxed_in": "r²SCAN", "starting_structure": "a measured one from the Crystallography Open Database"}, "values": {"formation_energy_in_BEEF-vdW_in_eV_per_atom": -2.331, "spread_of_the_formation_energy_over_BEEF-vdW's_ensemble_in_eV_per_atom": 0.16}, "notes_on_the_results": {"notes": ["The crystal was relaxed again in BEEF-vdW, and its volume grew by 5.1%.", "Formation energy: −2.331 eV per atom, with a spread of 0.160, from bcc Ba (space group Im-3m), graphite (space group P6_3/mmc) and O₂ molecules."], "on_the_method": {"uncertainty_of_the_calculation": {"formation energy": "0.16 eV per atom"}}}, "run_times": {"this_calculation": ["VASP, BEEF-vdW single point, 2 runs (20 atoms): 33 s (18 k-points, light settings) and 78 s (72 k-points) on 32 vCPUs.", "The learned potential PET-OMat, finite-difference Hessian to precondition DFT's relaxation (20 atoms): 10 s on 4 vCPUs (Intel Xeon).", "VASP, BEEF-vdW relaxation (20 atoms, 18 k-points, 4 steps): 1.7 min on 32 vCPUs (Intel Xeon).", "VASP, BEEF-vdW single point with its error ensemble (20 atoms, 72 k-points): 65 s on 32 vCPUs (Intel Xeon).", "VASP, BEEF-vdW single point with its error ensemble, 3 runs: from 15 s (1 atom, 12×12×12 k-mesh) to 4.4 min (2 atoms, 1 k-point, spin-polarised) on 16 vCPUs (AMD EPYC), summing to 5.2 min.", "Together these used 3.9 vCPU-hours."]}}